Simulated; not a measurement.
{"formula": "Bi6O8S", "space_group": "R-3", "property": "quasiparticle band gap", "method": {"name": "G₀W₀ from r²SCAN, without phonons or spin–orbit coupling, but for the values that name the coupling", "program": "dft", "known_error": "In our tests on nine simple compounds of Tl, Pb or Bi, G₀W₀ from r²SCAN was 0.3 eV too wide on average with spin–orbit coupling."}, "notes": ["For the gap with spin–orbit coupling, each band edge is moved as the coupling moves it in r²SCAN.", "The DFT code gives the quasiparticle levels, and our own scripts extrapolate them in plane waves and k-points and interpolate them onto a denser mesh of k-points.", "Coordinates of k are in the reciprocal axes of the conventional cell."], "caution": "The crystal's structure or ground state is in some doubt; see the notes after the results.", "structure": {"cell": {"a": 6.885, "c": 20.487}, "sites": [["Bi", "18f", 0.0004, 0.3203, 0.428], ["O", "6c", 0, 0, 0.404], ["O", "18f", 0.0529, 0.6417, 0.8002], ["S", "3a", 0, 0, 0]], "relaxed_in": "r²SCAN", "starting_structure": "a calculated one from the Alexandria database"}, "values": {"band_gap_eV": 3.14, "gap_type": "indirect", "valence_top_at": "Γ", "conduction_bottom_at": "zone-boundary point k = (0.5, 0, 0.5)", "least_direct_gap_eV": 3.39, "least_direct_gap_at": "zone-boundary point k = (0.5, 0, 0.5)", "numerical_error_eV": 0.08, "quasiparticle_weight_at_valence_top": 0.76, "quasiparticle_weight_at_conduction_bottom": 0.81, "gap_between_the_same_states_in_r²SCAN_eV": 2.39, "gap_between_the_same_states_with_bare_exchange_eV": 8.6, "band_gap_with_spin_orbit_eV": 2.9, "least_direct_gap_with_spin_orbit_eV": 3.16}, "ground_state": {"method": "r²SCAN", "program": "dft", "energy_above_hull_meV_per_atom": 26, "band_gap_eV": 2.39, "band_gap_with_spin_orbit_eV": 2.15, "magnetic_order": "none"}, "notes_on_the_results": {"notes": ["On 25 k-points, with the screening and the empty bands cut off at 100 eV, G₀W₀'s gap is an unconverged 2.84 eV. Extrapolating the mesh, from 8 and 25 points, changes that by +0.02 eV. Extrapolating the basis, by runs with harder PAW files and cutoffs of up to 260 eV on a coarser mesh, and by a remainder that is fitted to higher cutoffs in small cells, changes it by +0.28 eV. The numerical error is about ±0.08 eV, mostly from the basis.", "The remaining notes are on the crystal's structure and ground state.", "The crystal's relaxation moved far from the starting structure."]}, "run_times": {"this_property": ["G₀W₀@r²SCAN quasiparticle energies with their ground state, 3 runs (15 atoms): from 21 s (2×2×2 k-mesh, 709 bands, 100 eV screening cutoff) to 24 s (4 k-points, 781 bands, 105 eV screening cutoff) on 4 vCPUs, summing to 66 s.", "G₀W₀@r²SCAN quasiparticle energies with their ground state, 2 runs (15 atoms): 14 s (25 k-points, 709 bands, 100 eV screening cutoff) and 15 s (4 k-points, 1,445 bands, 165 eV screening cutoff) on 16 vCPUs (AMD EPYC).", "G₀W₀@r²SCAN quasiparticle energies with their ground state (15 atoms, 4 k-points, 2,765 bands, 260 eV screening cutoff): 14 s on 60 vCPUs (AMD EPYC).", "r²SCAN+SOC single point with band energies (15 atoms, 50 k-points, with a search for the band edges over many further k-points): 14 s on 16 vCPUs (AMD EPYC).", "Together these used 30 vCPU-minutes."]}}